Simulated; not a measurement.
{"series": "Guests making the same hops into vacancies of amorphous TiN, in which only the guest changes", "guest": "Na", "host": "amorphous TiN", "what": "One Na atom on a site of Ti, hopping into a vacancy of that site's element beside it. A real glass needn't diffuse by vacancies, which can close up, above all when it's warm.", "method": "Plane-wave PAW DFT in our DFT code, in neutral cells at the host's own lattice, with a Gaussian smearing of 0.1 eV and no vibrational terms. r²SCAN relaxed the atoms to about 0.025 eV/Å, and ran climbing-image elastic bands to 0.06, at the one k-point (¼, ¼, ¼) and without the program's default test that a top has only one unstable direction. Its energies are single points with a search for lower electronic states, on a shifted 2×2×2 mesh, with a smooth cutoff centred on 510 eV, and are extrapolated to no smearing. PBEsol and RPBE have the same structures, scaled to the host's volume in that functional, with no relaxation or search of their own, so a very low barrier can come out negative. They start from r²SCAN's state, or for a foreign guest from V to Ni afresh, with a moment on it.", "search": "The learned potential PET-MAD-S 1.6 tried 16 random vacancies, each with up to three of its nearest like atoms. 15 stayed open at both ends of a hop with a barrier, and each took its easiest such hop. r²SCAN ran 8 of them for the host's own atom, and these are among those that it confirmed. So they aren't a fair sample of all its sites, and probably favour that atom over a guest. A guest starts from that atom's band. The potential also relaxed three bowed paths for it, and r²SCAN ran the lowest that went another way, if that was about as low. Other neighbours' hops, and the vacancy's way back round the guest, weren't tried.", "definitions": "The substitution energy is that of exchanging a host atom for the guest, with both elements as reservoirs. It and the binding count from any lower state to which the host relaxed once its atom was put back (host_settled_by_eV). A vacancy's formation energy is against its own element too. The binding is positive where the guest makes the vacancy cheaper to form. The barrier is the path's top over its start. The activation over the host's own atom is the guest's barrier, less that atom's on the same hop and less the binding. An element's reference is its crystal, relaxed in each functional: body-centred cubic Na; hexagonal close-packed Ti. A rate is (kT/h) exp(−barrier/kT), with that prefactor assumed, for a guest that is already at the start. It ignores the hop back, and so is no rate of diffusion. Neighbours lie within 0.45 Å of the sum of the two covalent radii. Charges and volumes are Bader's, and are null where the program warned of unstable basins at or beside the guest, and for Be, whose charges proved erratic. Moments are Hirshfeld's, and in a host that is otherwise no magnet a small one on the cell alone may be an artefact. atoms_near lists those within 3.6 Å of the guest, by their x, y and z from it in Å. band is at the one k-point, and gives each image's distance of the guest from its start in Å, and its energy in eV. Of the other bands, an unfinished one was usually stopped as too high, so its top is no saddle, and one to no well ends under 0.05 eV below its top. band's_warnings are the program's own codes. estimated_change_at_a_relaxed_volume_eV comes from the pressures and the bulk modulus, and isn't included in any value.", "lab_check": "This sort of host hasn't been checked. In metallic glasses, changes between guests in the main method's mean activation over the host's own atom missed those in measured activation energies of diffusion by 105% of their size.", "known_errors": "Sites differ, and one guest's barriers in one host scatter by a median 60% of their mean. A missed path leaves a barrier too high. Twice as many bowed paths from another seed moved 48 barriers by a mean of 0.000 eV (0.0% of their mean size). Going from the one k-point to the mesh moved 1309 barriers of voids and vacancies by a mean of 0.05 eV (5% of their mean size), and a 3×3×3 mesh then moved 16 voids' barriers by a mean of 0.02 eV (1% of their mean size). VASP's r²SCAN, on the same structures, differed from 23 barriers by a mean of 0.005 eV (0.5% of their mean size). The test of a top's order left 13 voids' barriers unchanged, 12 of them in metallic glasses. Three more, in trial cells of nitrides, gave no comparison, as the repeat found a lower start. No larger cell was tried.", "the_host": {"cells": "2 periodic cells with no surface, chosen from four or five for a low energy and no strong Bragg peak, though so small a cell can be partly ordered or demixed. Learned potentials quenched them from the melt (PET-MAD-S 1.6 at about 700 and 2000 K/ps), with springs to keep hot anions from pairing. The learned PET-MAD-S 1.6 annealed each briefly and kept whichever of 340 or more local disturbances, swaps of unlike atoms among them, lowered it, and r²SCAN relaxed it to about zero stress. Such a glass can still settle further, and a deposited film can be more porous, less pure or crystalline.", "atoms_in_a_cell": {"N": 60, "Ti": 60}, "in_r²SCAN_without_spin": {"density_g_cm3": 4.77, "one_cell's_rough_bulk_modulus_GPa": 200, "states_at_the_Fermi_level_per_eV_and_atom": 0.4, "mean_Bader_charges_e": {"N": -1.73, "Ti": 1.73}}}, "over_the_hops": {"on_Ti_sites": {"substitution_energy_eV": {"count": 4, "mean": {"r²SCAN": 2.35, "PBEsol": 2.78, "RPBE": 2.31}, "r²SCAN's_range": [2.09, 2.77], "r²SCAN's_standard_error": 0.15, "methods'_agreement_beyond_0.05_eV": {"on_each_member's_sign": {"agree": 4, "disagree": 0}, "on_each_pair's_order": {"agree": 5, "disagree": 0, "too_close_to_tell": 1}}}, "binding_to_the_vacancy_eV": {"count": 4, "mean": {"r²SCAN": 0.03, "PBEsol": 0.13, "RPBE": 0.11}, "r²SCAN's_range": [-0.55, 0.4], "r²SCAN's_standard_error": 0.2, "methods'_agreement_beyond_0.05_eV": {"on_each_member's_sign": {"agree": 4, "disagree": 0}, "on_each_pair's_order": {"agree": 5, "disagree": 0, "too_close_to_tell": 1}}}, "barrier_eV": {"count": 4, "mean": {"r²SCAN": 0.44, "PBEsol": 0.43, "RPBE": 0.37}, "r²SCAN's_range": [0.31, 0.57], "r²SCAN's_standard_error": 0.07, "methods'_agreement_beyond_0.05_eV": {"on_each_member's_sign": {"agree": 4, "disagree": 0}, "on_each_pair's_order": {"agree": 4, "disagree": 0, "too_close_to_tell": 2}}}, "activation_over_the_host's_own_atom_eV": {"count": 4, "mean": {"r²SCAN": -0.93, "PBEsol": -1.09, "RPBE": -0.89}, "r²SCAN's_range": [-0.03], "r²SCAN's_standard_error": 0.37, "methods'_agreement_beyond_0.05_eV": {"on_each_member's_sign": {"agree": 3, "disagree": 0, "too_close_to_tell": 1}, "on_each_pair's_order": {"agree": 6, "disagree": 0}}}}}, "hops": [{"hop": 1, "cell": 1, "between_sites_of": "Ti", "barrier_eV": {"r²SCAN": 0.34, "PBEsol": 0.31, "RPBE": 0.29}, "end_over_start_eV": {"r²SCAN": 0.28, "PBEsol": 0.27, "RPBE": 0.27}, "substitution_energy_eV": {"r²SCAN": 2.29, "PBEsol": 2.74, "RPBE": 2.29}, "binding_to_the_vacancy_eV": {"r²SCAN": 0.15, "PBEsol": 0.35, "RPBE": 0.28}, "activation_over_the_host's_own_atom_eV": {"r²SCAN": -0.76, "PBEsol": -0.99, "RPBE": -0.79}, "barrier_of_the_host's_own_atom_eV": {"r²SCAN": 0.94, "PBEsol": 0.95, "RPBE": 0.81}, "log10_of_the_hop's_rate_per_s": {"100 °C": {"r²SCAN": 8.4, "PBEsol": 8.8, "RPBE": 8.9, "spread": 0.5}, "400 °C": {"r²SCAN": 10.6, "PBEsol": 10.9, "RPBE": 10.9, "spread": 0.3}}, "in_r²SCAN": {"with_no_vacancy": {"distance_from_the_site_Å": 0.1, "neighbours": {"N": {"count": 6, "shortest_Å": 2.14, "mean_Å": 2.37}, "Ti": {"count": 9, "shortest_Å": 2.59, "mean_Å": 3.07}}, "charge_e": 0.82, "volume_Å³": 6.7, "moment_μB": 0.0}, "at_the_start": {"neighbours": {"N": {"count": 5, "shortest_Å": 2.2, "mean_Å": 2.4}, "Ti": {"count": 8, "shortest_Å": 2.57, "mean_Å": 3.14}}, "charge_e": 0.83, "volume_Å³": 7.5, "moment_μB": 0.0, "atoms_near": "N 0.98 -0.94 -1.73; N 1.29 -1.08 1.57; N -0.76 2.23 -0.43; N -2.39 -0.49 0.05; Ti -2.11 1.26 0.77; N -0.55 1.16 2.34; Ti 2.60 -1.21 -0.09; N -0.86 -2.82 0.33; N 2.87 0.83 -0.22; Ti -0.05 -2.76 -1.44; Ti 0.11 -0.64 3.09; Ti 0.06 2.86 1.36; Ti 2.11 0.61 -2.29; Ti 0.90 -2.98 1.27"}, "at_the_top": {"neighbours": {"N": {"count": 3, "shortest_Å": 2.09, "mean_Å": 2.21}, "Ti": {"count": 10, "shortest_Å": 2.62, "mean_Å": 3.25}}, "charge_e": 0.83, "volume_Å³": 7.9, "moment_μB": 0.0}, "moving_most_across_the_top": "the guest", "at_the_end": {"neighbours": {"N": {"count": 4, "shortest_Å": 2.12, "mean_Å": 2.28}, "Ti": {"count": 9, "shortest_Å": 2.75, "mean_Å": 3.17}}, "charge_e": 0.82, "volume_Å³": 7.6, "moment_μB": 0.0}, "jump_Å": 1.52, "neighbours_left_behind": 5, "other_atoms_that_moved_over_1_Å": [], "band": [[0.0, 0.0], [0.1, 0.03], [0.4, 0.17], [0.7, 0.3], [1.0, 0.34], [1.3, 0.31], [1.5, 0.28]], "moved_with_spin": false, "rise_in_the_cell's_pressure_from_start_to_top_GPa": 0.17, "estimated_change_at_a_relaxed_volume_eV": {"barrier": -0.01}}}, {"hop": 2, "cell": 1, "between_sites_of": "Ti", "barrier_eV": {"r²SCAN": 0.31, "PBEsol": 0.27, "RPBE": 0.23}, "end_over_start_eV": {"r²SCAN": 0.15, "PBEsol": 0.13, "RPBE": 0.13}, "substitution_energy_eV": {"r²SCAN": 2.25, "PBEsol": 2.69, "RPBE": 2.14}, "binding_to_the_vacancy_eV": {"r²SCAN": 0.4, "PBEsol": 0.42, "RPBE": 0.47}, "activation_over_the_host's_own_atom_eV": {"r²SCAN": -1.14, "PBEsol": -1.3, "RPBE": -1.04}, "barrier_of_the_host's_own_atom_eV": {"r²SCAN": 1.05, "PBEsol": 1.15, "RPBE": 0.8}, "vacancy's_formation_energy_with_no_guest_eV": {"r²SCAN": 2.95, "PBEsol": 3.41, "RPBE": 2.58}, "log10_of_the_hop's_rate_per_s": {"100 °C": {"r²SCAN": 8.7, "PBEsol": 9.2, "RPBE": 9.8, "spread": 1.1}, "400 °C": {"r²SCAN": 10.8, "PBEsol": 11.1, "RPBE": 11.4, "spread": 0.6}}, "in_r²SCAN": {"with_no_vacancy": {"distance_from_the_site_Å": 0.2, "neighbours": {"N": {"count": 5, "shortest_Å": 2.24, "mean_Å": 2.33}, "Ti": {"count": 11, "shortest_Å": 2.8, "mean_Å": 3.19}}, "charge_e": 0.82, "volume_Å³": 7.1, "moment_μB": 0.0}, "at_the_start": {"neighbours": {"N": {"count": 5, "shortest_Å": 2.21, "mean_Å": 2.42}, "Ti": {"count": 10, "shortest_Å": 2.98, "mean_Å": 3.31}}, "charge_e": 0.83, "volume_Å³": 7.9, "moment_μB": 0.0, "atoms_near": "N 1.81 1.13 -0.59; N 0.17 -1.66 -1.57; N -1.39 1.43 1.19; N -1.82 -1.63 0.74; N 1.02 -1.89 1.66; Ti -2.66 0.06 1.34; Ti 0.74 -0.16 -2.96; Ti -0.10 -3.06 0.06; Ti -0.30 1.17 2.84; Ti -0.88 -1.93 2.43; N -0.91 1.14 -2.90; Ti 2.82 1.56 1.30; Ti -2.64 0.82 -2.13; Ti -1.57 -2.19 -2.29; Ti 3.39 0.23 -1.12; Ti 2.89 -1.93 0.92"}, "at_the_top": {"neighbours": {"N": {"count": 3, "shortest_Å": 2.17, "mean_Å": 2.24}, "Ti": {"count": 8, "shortest_Å": 2.92, "mean_Å": 3.28}}, "charge_e": 0.83, "volume_Å³": 8.5, "moment_μB": 0.0, "atoms_near": "N 2.17 -0.03 -0.03; N -1.15 0.30 1.81; N -0.60 -0.01 -2.30; Ti -2.38 -0.40 -1.65; Ti 1.07 -1.35 -2.41; N 0.49 -2.78 -1.02; Ti 2.58 1.85 -0.29; Ti -2.34 -1.14 1.89; N -0.92 3.04 0.73; N 1.10 2.59 -1.69; Ti 0.01 -0.02 3.37; Ti 0.48 1.42 -3.08; N -1.50 -2.83 1.31; Ti -1.56 2.11 2.28"}, "moving_most_across_the_top": "the guest", "at_the_end": {"neighbours": {"N": {"count": 5, "shortest_Å": 2.22, "mean_Å": 2.42}, "Ti": {"count": 10, "shortest_Å": 2.89, "mean_Å": 3.27}}, "charge_e": 0.83, "volume_Å³": 7.9, "moment_μB": 0.0}, "jump_Å": 2.07, "neighbours_left_behind": 9, "other_atoms_that_moved_over_1_Å": [], "band": [[0.0, 0.0], [0.3, 0.03], [0.6, 0.11], [1.1, 0.29], [1.3, 0.31], [1.5, 0.29], [1.9, 0.19], [2.1, 0.16]], "moved_with_spin": false, "rise_in_the_cell's_pressure_from_start_to_top_GPa": 0.38, "estimated_change_at_a_relaxed_volume_eV": {"barrier": -0.03}}}, {"hop": 3, "cell": 2, "between_sites_of": "Ti", "doubts": ["Some of these results are doubtful; see the notes after them."], "barrier_eV": {"RPBE": 0.49}, "end_over_start_eV": {"r²SCAN": 0.39, "PBEsol": 0.63, "RPBE": 0.37}, "substitution_energy_eV": {"r²SCAN": 2.77, "PBEsol": 3.28, "RPBE": 2.73}, "binding_to_the_vacancy_eV": {"r²SCAN": 0.14, "PBEsol": 0.33, "RPBE": 0.23}, "activation_over_the_host's_own_atom_eV": {"PBEsol": -2.03, "RPBE": -1.66}, "barrier_of_the_host's_own_atom_eV": {"r²SCAN": 2.2, "PBEsol": 2.25, "RPBE": 1.92}, "vacancy's_formation_energy_with_no_guest_eV": {"r²SCAN": 2.98, "PBEsol": 3.53, "RPBE": 2.64}, "log10_of_the_hop's_rate_per_s": {"100 °C": {"r²SCAN": 5.5, "PBEsol": 5.4, "RPBE": 6.3, "spread": 0.9}, "400 °C": {"r²SCAN": 9.1, "PBEsol": 9.0, "RPBE": 9.5, "spread": 0.5}}, "in_r²SCAN": {"with_no_vacancy": {"distance_from_the_site_Å": 0.2, "neighbours": {"N": {"count": 5, "shortest_Å": 2.14, "mean_Å": 2.25}, "Ti": {"count": 11, "shortest_Å": 2.66, "mean_Å": 3.19}}, "charge_e": 0.82, "volume_Å³": 6.7, "moment_μB": 0.0}, "at_the_start": {"neighbours": {"N": {"count": 5, "shortest_Å": 2.23, "mean_Å": 2.35}, "Ti": {"count": 11, "shortest_Å": 2.97, "mean_Å": 3.3}}, "charge_e": 0.84, "volume_Å³": 7.5, "moment_μB": 0.0, "atoms_near": "N 0.94 -1.86 0.80; N -0.13 1.55 1.63; N -0.38 0.51 -2.22; N -1.91 -1.40 -0.03; N 2.00 1.58 -0.54; N 0.04 -2.31 -1.86; Ti 0.72 2.85 0.45; Ti -2.29 -0.71 -1.88; Ti -0.74 -3.04 0.13; Ti 2.59 -1.20 1.44; Ti 0.54 -0.87 -3.06; Ti 1.86 -2.46 -0.96; Ti -1.95 1.90 1.92; Ti -3.24 -0.51 0.90; Ti 0.94 2.29 -2.42"}, "at_the_top": {"neighbours": {"N": {"count": 3, "shortest_Å": 2.12, "mean_Å": 2.16}, "Ti": {"count": 10, "shortest_Å": 2.95, "mean_Å": 3.29}}, "charge_e": 0.84, "volume_Å³": 8.0, "moment_μB": 0.0}, "moving_most_across_the_top": "the guest", "at_the_end": {"neighbours": {"N": {"count": 6, "shortest_Å": 2.24, "mean_Å": 2.35}, "Ti": {"count": 10, "shortest_Å": 2.88, "mean_Å": 3.17}}, "charge_e": 0.83, "volume_Å³": 7.0, "moment_μB": 0.0}, "jump_Å": 2.07, "neighbours_left_behind": 8, "other_atoms_that_moved_over_1_Å": [], "band": [[0.0, 0.0], [0.5, 0.22], [1.1, 0.54], [1.8, 0.29], [2.1, 0.2], [2.1, 0.23], [2.1, 0.27], [2.1, 0.35]], "band's_warnings": ["neb_end_point"], "moved_with_spin": false, "rise_in_the_cell's_pressure_from_start_to_top_GPa": 0.5, "estimated_change_at_a_relaxed_volume_eV": {"barrier": -0.02}}, "notes_on_the_results": {"doubts": ["At the start, a host atom lies over 1 Å from its place in the hop of the host's own atom."]}}, {"hop": 4, "cell": 2, "between_sites_of": "Ti", "barrier_eV": {"r²SCAN": 0.57, "PBEsol": 0.58, "RPBE": 0.46}, "end_over_start_eV": {"r²SCAN": -0.19, "PBEsol": -0.14, "RPBE": -0.19}, "substitution_energy_eV": {"r²SCAN": 2.09, "PBEsol": 2.43, "RPBE": 2.08}, "binding_to_the_vacancy_eV": {"r²SCAN": -0.55, "PBEsol": -0.59, "RPBE": -0.53}, "activation_over_the_host's_own_atom_eV": {"r²SCAN": -0.03, "PBEsol": -0.03, "RPBE": -0.06}, "barrier_of_the_host's_own_atom_eV": {"r²SCAN": 1.16, "PBEsol": 1.21, "RPBE": 1.05}, "vacancy's_formation_energy_with_no_guest_eV": {"r²SCAN": 2.35, "PBEsol": 2.69, "RPBE": 1.91}, "log10_of_the_hop's_rate_per_s": {"100 °C": {"r²SCAN": 5.2, "PBEsol": 5.0, "RPBE": 6.7, "spread": 1.7}, "400 °C": {"r²SCAN": 8.9, "PBEsol": 8.8, "RPBE": 9.7, "spread": 0.9}}, "host_settled_by_eV": {"r²SCAN": 0.24}, "in_r²SCAN": {"with_no_vacancy": {"distance_from_the_site_Å": 0.6, "neighbours": {"N": {"count": 5, "shortest_Å": 2.23, "mean_Å": 2.41}, "Ti": {"count": 9, "shortest_Å": 2.77, "mean_Å": 3.12}}, "charge_e": 0.82, "volume_Å³": 7.6, "moment_μB": 0.0}, "at_the_start": {"neighbours": {"N": {"count": 4, "shortest_Å": 2.18, "mean_Å": 2.23}, "Ti": {"count": 9, "shortest_Å": 2.77, "mean_Å": 3.14}}, "charge_e": 0.82, "volume_Å³": 7.4, "moment_μB": 0.0, "cell's_moment_μB": 1.0, "atoms_near": "N 1.80 0.38 -1.17; N -0.73 -1.02 -1.84; N -0.91 2.06 -0.05; N -0.80 -0.17 2.12; Ti -1.30 1.66 1.80; Ti 1.21 -1.16 -2.35; Ti -1.06 -2.04 1.76; N 2.17 0.22 2.04; Ti 2.86 0.77 0.35; Ti -0.77 -2.82 -1.15; Ti 0.63 3.11 0.27; Ti -2.95 -1.10 -1.18; N -2.28 -2.55 0.07; Ti 0.80 -0.32 3.35; N 0.03 -3.45 0.60; Ti 1.65 1.68 -2.65"}, "at_the_top": {"neighbours": {"N": {"count": 4, "shortest_Å": 2.03, "mean_Å": 2.27}, "Ti": {"count": 10, "shortest_Å": 2.78, "mean_Å": 3.29}}, "charge_e": 0.83, "volume_Å³": 7.7, "moment_μB": 0.0, "cell's_moment_μB": 0.8, "atoms_near": "N -0.98 -1.66 -0.63; N -0.61 1.61 1.15; N 2.23 -0.38 -0.11; N 0.40 0.94 -2.53; Ti 2.05 1.07 -1.54; Ti 0.96 2.62 1.48; Ti 2.18 -1.92 -1.36; Ti -0.94 1.07 2.92; Ti -0.40 2.70 -1.87; N -0.42 -0.73 3.22; N 1.43 2.97 -0.63; Ti -2.79 -1.88 0.06; Ti -0.43 -3.35 0.03; Ti -1.14 -1.97 -2.49; N -2.36 -0.28 -2.41; Ti 3.11 0.16 1.53"}, "moving_most_across_the_top": "the guest", "at_the_end": {"neighbours": {"N": {"count": 5, "shortest_Å": 2.14, "mean_Å": 2.33}, "Ti": {"count": 11, "shortest_Å": 2.75, "mean_Å": 3.24}}, "charge_e": 0.82, "volume_Å³": 7.0, "moment_μB": 0.0, "cell's_moment_μB": 0.8}, "jump_Å": 2.49, "neighbours_left_behind": 6, "other_atoms_that_moved_over_1_Å": [], "band": [[0.0, 0.0], [0.1, 0.19], [0.1, 0.22], [0.3, 0.23], [0.8, 0.47], [1.3, 0.59], [1.9, 0.51], [2.2, 0.4], [2.4, 0.11], [2.5, -0.23]], "moved_with_spin": false, "rise_in_the_cell's_pressure_from_start_to_top_GPa": 0.64, "estimated_change_at_a_relaxed_volume_eV": {"barrier": -0.04}}}], "run_times": ["r²SCAN relaxations and elastic bands in our DFT code, for a hop into a vacancy, 4 runs (119 atoms): 20 to 43 s each on one H200.", "searches for lower electronic states, and single points in r²SCAN, PBEsol and RPBE, in our DFT code, 6 runs (119 to 120 atoms): 33 to 145 s each on one H200.", "a search for paths on the learned potential PET-MAD-S 1.6, 4 runs (119 atoms): 434 to 660 s each on 4 vCPUs (AMD EPYC).", "r²SCAN relaxations and elastic bands in our DFT code, for a hop into a vacancy, 4 runs (119 atoms): 233 to 1,529 s each on 16 vCPUs (AMD EPYC, AMD EPYC 9755, Intel Xeon, Intel Xeon 6975P-C).", "searches for lower electronic states, and single points in r²SCAN, PBEsol and RPBE, in our DFT code, 4 runs (119 atoms): 86 to 169 s each on one H100.", "r²SCAN relaxations in our DFT code, of a guest on the host's site, 4 runs (120 atoms): 126 to 205 s each on 8 vCPUs (AMD EPYC, Intel Xeon).", "searches for lower electronic states, and single points in r²SCAN, PBEsol and RPBE, in our DFT code, 5 runs (120 atoms): 637 to 3,148 s each on 16 vCPUs (AMD EPYC, Intel Xeon).", "r²SCAN relaxation of an element's crystal in our DFT code, 2 runs (1 to 2 atoms): 8 to 12 s each on 8 vCPUs (AMD EPYC).", "PBEsol relaxation of an element's crystal in our DFT code, 2 runs (1 to 2 atoms): 6 to 8 s each on 8 vCPUs (AMD EPYC).", "RPBE relaxation of an element's crystal in our DFT code, 2 runs (1 to 2 atoms): 7 to 8 s each on 8 vCPUs (AMD EPYC)."]}